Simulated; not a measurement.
{"material": "amorphous SiO₂/largely crystalline HfO₂ with an oxide layer of 75% Pa and 25% In", "family": "dipole layers between amorphous silica and largely crystalline hafnia", "design": {"dopant": "In", "codopant": "Pa", "share": 75}, "added_cations_1e14_per_cm2": {"In": 1.81, "Pa": 5.44}, "method": "Learned potentials made this structure. NEP89 quenched the two films, and PET-MAD relaxed them, and then, with every mass set to 25 u, melted the middle of the stack at 5000 K, held it at 3200 K for 4.5 ps, cooled it to 1400 K in 9 ps and then to 100 K, and relaxed it. r²SCAN at 500 eV (PAW, Γ point, dipole correction) then relaxed it for up to 12 steps, towards 0.12 eV/Å. Atoms tagged 0 stayed where the potentials put them, and those tagged 2 moved as one body. The undoped stacks' and crystalline oxides' values were calculated beforehand in the DFT code, with the same PAW files. A threshold shift is the vacuum step of a blank, which is the same stack with a layer of HfO₂, less this stack's.", "check_against_measurements": "This method missed its check: for six elements, differences between mean shifts were 0.32 V off, where 0.25 was allowed and predicting no change gives 0.44. That supports a large change's direction, and not its size. The other quantities are unchecked. No measured shift was compared for In. No measured shift was compared for Pa.", "limits": "There is no silicon channel, gate metal or fixed charge, and the layer was put at the interface by hand. The potentials have no explicit long-range electrostatics. PET-MAD's energies favour large dipoles more than r²SCAN's do, so it probably exaggerates differences between layers. The slab's free faces can set its gap. The melt's height is fixed by an assumed volume for each oxide, which the added thickness mostly repeats.", "note": "This is one small glass. Its step scatters from glass to glass by 0.6 to 1.2 V, depending on the layer, so only the mean of many is a prediction. A state's shares are as the DFT code divides it among the atoms, and another division would give other shares.", "zero_of_the_shifts": "The blank only adds HfO₂ to HfO₂, which should shift nothing, yet its vacuum step lies 0.26 ± 0.05 V from that of the stack with no layer, for an unknown cause. So the zero of these shifts is unsure by about that much, and those from the blank were mostly more negative than the measured ones. This layer's mean shift is negative from the blank and positive from the stack with no layer, so the calculation doesn't show which way it moves a threshold.", "threshold_shift_of_all_cells_V": {"mean": -0.176, "standard_error": 0.06, "cells": 127, "mean_from_the_stack_with_no_layer": 0.085}, "r2SCAN": {"vacuum_step_hafnia_less_silica_eV": -1.987, "slab_gap_eV": 2.93, "highest_filled_state_shares": {"O": 0.87, "Si": 0.0, "Hf": 0.01, "Pa": 0.11, "In": 0.01}, "lowest_empty_state_shares": {"O": 0.12, "Si": 0.0, "Hf": 0.0, "Pa": 0.88, "In": 0.0}, "threshold_shift_V": 0.691, "largest_force_left_eV_per_angstrom": 0.082, "dopants": {"In": {"effective_coordination_number": 4.87, "oxygen_bond_angstrom": 2.134, "share_of_its_oxygens_on_Si": 0.2, "share_of_its_oxygens_on_Hf": 0.6}, "Pa": {"effective_coordination_number": 4.72, "oxygen_bond_angstrom": 2.141, "share_of_its_oxygens_on_Si": 0.33, "share_of_its_oxygens_on_Hf": 0.44}}, "Si_O_Si_bridges": 43, "oxygens_on_one_Si": 10, "O_O_bonds": 0}, "structure_from_the_learned_potentials": {"cell_angstrom": [10.5, 10.5, 30.0], "elements": "O O Si O O O O Si O O O Si O O O Si O Si Si O O O O O O O Si O Si Si O O O Si O O Si O Si O Si O O O O Si O O Si O Si O O O O Si O O Si O O Si Si O O Si Si O Si Si O O O O Hf O O O O O O O O O Hf Hf O Hf Hf O O Hf O Hf O O O Hf O Hf Hf O O O O O O Hf Hf O O O Hf Hf O O Hf O Hf O O Hf O O O Hf O O O O Hf Hf O Hf O O O Hf O O O O Hf Hf Pa O O O O Pa Pa O O O O O O Pa O O In O Pa In O O Pa O O O", "tags": "10001001100001100100101100100110101011111001100111110011100001001111001122121112221222121112211211212121222122111212121122221221111222112111212111111111111111111111111111", "positions_angstrom": [[6.319, 9.003, 10.108], [10.329, 9.98, 5.664], [3.38, 1.358, 6.367], [6.757, 5.049, 8.561], [0.888, 9.345, 10.039], [6.169, 8.656, 5.863], [4.841, 9.188, 8.046], [1.711, 2.169, 11.461], [5.494, 4.508, 12.965], [3.032, 5.545, 5.438], [8.821, 7.913, 5.74], [7.364, 7.682, 6.407], [7.902, 3.769, 6.592], [8.549, 7.353, 10.42], [8.691, 1.744, 15.41], [0.332, 0.782, 6.482], [10.494, 8.426, 7.772], [4.086, 2.114, 9.374], [10.331, 9.633, 8.861], [9.469, 2.91, 8.588], [9.036, 4.747, 10.563], [4.723, 3.605, 9.188], [5.229, 5.723, 10.61], [5.107, 0.885, 9.786], [10.488, 4.592, 6.884], [1.016, 7.548, 5.473], [10.102, 3.717, 9.883], [3.54, 8.05, 6.101], [9.413, 3.357, 7.027], [5.63, 5.964, 12.168], [6.992, 4.687, 17.233], [0.295, 0.471, 8.085], [0.242, 2.646, 10.906], [10.304, 8.426, 6.142], [8.165, 2.432, 18.929], [1.853, 0.997, 6.046], [2.078, 9.593, 11.126], [7.219, 6.127, 12.164], [6.572, 4.562, 15.684], [8.762, 5.072, 18.9], [7.254, 1.867, 14.716], [9.912, 2.078, 6.16], [6.963, 6.157, 6.103], [6.592, 3.453, 10.876], [0.828, 4.665, 9.354], [3.625, 4.202, 6.205], [1.872, 6.428, 7.604], [1.94, 8.638, 12.395], [7.737, 8.442, 9.491], [3.547, 9.423, 10.388], [5.887, 4.478, 9.801], [5.778, 8.981, 16.885], [3.558, 1.579, 7.974], [3.666, 2.724, 5.515], [6.215, 3.014, 15.354], [4.932, 9.751, 9.587], [1.747, 0.583, 11.766], [4.324, 0.111, 5.9], [2.386, 6.914, 6.12], [5.187, 4.408, 6.572], [7.48, 7.823, 8.006], [8.641, 6.074, 11.425], [4.714, 9.126, 6.444], [2.556, 3.998, 7.428], [0.904, 0.775, 14.904], [9.499, 5.238, 14.19], [6.051, 3.03, 12.357], [6.535, 0.479, 15.124], [6.7, 4.818, 6.949], [1.29, 4.928, 7.84], [9.597, 5.979, 12.752], [8.788, 9.686, 9.363], [6.414, 5.711, 24.497], [1.164, 8.465, 22.737], [2.831, 3.108, 18.411], [1.155, 5.738, 22.545], [4.376, 4.462, 18.868], [0.897, 1.945, 18.256], [10.039, 1.812, 20.518], [4.667, 8.467, 22.725], [4.666, 0.492, 22.54], [6.414, 0.461, 24.493], [2.831, 2.383, 10.327], [2.911, 5.713, 24.491], [9.916, 9.585, 23.034], [8.162, 1.748, 24.13], [2.896, 4.622, 21.016], [8.162, 6.997, 24.127], [1.132, 0.498, 20.304], [2.941, 9.843, 20.868], [9.967, 4.508, 20.943], [4.664, 1.75, 24.124], [4.662, 3.216, 22.734], [3.129, 8.656, 18.855], [5.275, 5.46, 15.446], [9.913, 8.15, 24.562], [7.849, 7.768, 19.895], [8.109, 0.853, 20.361], [6.411, 8.152, 24.549], [4.472, 5.794, 20.371], [4.663, 7.002, 24.118], [3.212, 7.179, 17.374], [6.411, 2.902, 24.558], [4.742, 10.044, 18.911], [1.159, 3.213, 22.734], [9.91, 5.708, 24.497], [8.169, 8.462, 22.736], [9.694, 8.633, 18.912], [9.909, 4.332, 23.027], [9.91, 2.9, 24.554], [8.05, 10.122, 18.77], [10.18, 7.108, 20.396], [8.389, 6.036, 20.554], [2.91, 4.333, 23.027], [1.144, 9.374, 19.061], [2.917, 8.152, 24.548], [8.82, 5.833, 17.058], [9.917, 0.46, 24.506], [9.981, 3.323, 19.128], [1.321, 4.517, 18.9], [2.911, 2.901, 24.554], [2.916, 9.585, 23.023], [8.169, 0.486, 22.549], [4.664, 5.737, 22.541], [7.952, 7.6, 17.394], [1.162, 1.749, 24.126], [2.918, 0.461, 24.491], [9.928, 3.942, 17.003], [2.251, 3.59, 16.453], [6.41, 9.915, 20.861], [4.616, 0.75, 20.488], [6.413, 4.334, 23.028], [8.16, 3.209, 22.734], [1.16, 6.999, 24.126], [9.799, 9.851, 20.763], [2.859, 1.795, 20.037], [8.161, 5.736, 22.545], [1.205, 5.792, 20.463], [6.447, 4.984, 20.675], [2.69, 7.045, 20.112], [1.159, 0.49, 22.545], [5.035, 7.488, 19.433], [6.42, 9.585, 23.023], [6.447, 8.792, 18.876], [1.627, 6.252, 16.353], [2.759, 5.474, 14.61], [1.739, 7.937, 15.295], [10.331, 3.883, 14.315], [4.711, 2.237, 12.689], [4.741, 7.576, 15.03], [3.508, 3.522, 14.228], [6.199, 1.966, 20.427], [3.509, 1.687, 15.071], [6.8, 7.914, 14.665], [4.751, 7.035, 12.925], [9.72, 9.513, 16.958], [0.05, 6.904, 17.783], [0.272, 2.342, 15.902], [2.034, 3.041, 12.785], [7.968, 5.055, 14.942], [6.29, 3.443, 18.881], [4.168, 9.432, 14.716], [8.174, 9.192, 15.668], [0.989, 9.373, 14.02], [9.435, 9.176, 14.096], [4.6, 2.092, 17.853], [4.537, 0.347, 16.413], [2.926, 9.942, 17.193], [7.311, 2.368, 13.158], [10.0, 6.29, 15.34]]}, "structure_after_r2SCAN": {"cell_angstrom": [10.5, 10.5, 30.0], "elements": "O O Si O O O O Si O O O Si O O O Si O Si Si O O O O O O O Si O Si Si O O O Si O O Si O Si O Si O O O O Si O O Si O Si O O O O Si O O Si O O Si Si O O Si Si O Si Si O O O O Hf O O O O O O O O O Hf Hf O Hf Hf O O Hf O Hf O O O Hf O Hf Hf O O O O O O Hf Hf O O O Hf Hf O O Hf O Hf O O Hf O O O Hf O O O O Hf Hf O Hf O O O Hf O O O O Hf Hf Pa O O O O Pa Pa O O O O O O Pa O O In O Pa In O O Pa O O O", "tags": "10001001100001100100101100100110101011111001100111110011100001001111001122121112221222121112211211212121222122111212121122221221111222112111212111111111111111111111111111", "positions_angstrom": [[6.332, 8.993, 10.108], [10.329, 9.98, 5.664], [3.38, 1.358, 6.367], [6.757, 5.049, 8.561], [0.894, 9.347, 10.03], [6.169, 8.656, 5.863], [4.841, 9.188, 8.046], [1.751, 2.154, 11.482], [5.709, 4.486, 12.95], [3.032, 5.545, 5.438], [8.821, 7.913, 5.74], [7.364, 7.682, 6.407], [7.902, 3.769, 6.592], [8.616, 7.369, 10.355], [8.874, 1.676, 15.301], [0.332, 0.782, 6.482], [10.494, 8.426, 7.772], [4.104, 2.105, 9.368], [10.331, 9.633, 8.861], [9.469, 2.91, 8.588], [9.065, 4.737, 10.54], [4.723, 3.605, 9.188], [5.286, 5.69, 10.648], [5.143, 0.887, 9.765], [10.488, 4.592, 6.884], [1.016, 7.548, 5.473], [10.133, 3.696, 9.878], [3.54, 8.05, 6.101], [9.413, 3.357, 7.027], [5.769, 5.962, 12.169], [7.134, 4.786, 17.121], [0.295, 0.471, 8.085], [0.286, 2.654, 10.934], [10.304, 8.426, 6.142], [8.312, 2.501, 18.795], [1.853, 0.997, 6.046], [2.091, 9.583, 11.105], [7.343, 6.176, 12.134], [6.72, 4.598, 15.576], [8.916, 5.13, 18.76], [7.432, 1.862, 14.629], [9.912, 2.078, 6.16], [6.963, 6.157, 6.103], [6.673, 3.42, 10.801], [0.853, 4.646, 9.355], [3.625, 4.202, 6.205], [1.872, 6.428, 7.604], [1.965, 8.598, 12.348], [7.752, 8.459, 9.474], [3.561, 9.446, 10.374], [5.906, 4.46, 9.787], [5.957, 9.023, 16.787], [3.558, 1.579, 7.974], [3.666, 2.724, 5.515], [6.448, 3.021, 15.303], [4.953, 9.752, 9.58], [1.758, 0.563, 11.775], [4.324, 0.111, 5.9], [2.386, 6.914, 6.12], [5.187, 4.408, 6.572], [7.48, 7.823, 8.006], [8.742, 6.101, 11.358], [4.714, 9.126, 6.444], [2.556, 3.998, 7.428], [1.093, 0.787, 14.832], [9.638, 5.241, 14.071], [6.189, 3.003, 12.287], [6.68, 0.491, 15.036], [6.7, 4.818, 6.949], [1.29, 4.928, 7.84], [9.738, 6.02, 12.66], [8.787, 9.713, 9.348], [6.566, 5.815, 24.346], [1.316, 8.569, 22.585], [2.978, 3.196, 18.308], [1.308, 5.841, 22.394], [4.512, 4.572, 18.715], [1.071, 2.011, 18.132], [10.193, 1.888, 20.38], [4.82, 8.571, 22.573], [4.819, 0.596, 22.388], [6.567, 0.565, 24.341], [2.86, 2.36, 10.339], [3.064, 5.816, 24.34], [10.069, 9.689, 22.883], [8.315, 1.852, 23.978], [3.041, 4.705, 20.861], [8.315, 7.1, 23.975], [1.286, 0.577, 20.155], [3.116, 9.936, 20.709], [10.124, 4.588, 20.794], [4.816, 1.853, 23.972], [4.815, 3.319, 22.583], [3.286, 8.73, 18.713], [5.358, 5.401, 15.34], [10.066, 8.253, 24.41], [7.986, 7.847, 19.822], [8.27, 0.93, 20.214], [6.564, 8.256, 24.397], [4.608, 5.881, 20.226], [4.816, 7.106, 23.967], [3.401, 7.214, 17.232], [6.564, 3.006, 24.407], [4.9, 10.128, 18.76], [1.312, 3.316, 22.582], [10.063, 5.812, 24.346], [8.322, 8.566, 22.585], [9.86, 8.685, 18.774], [10.061, 4.435, 22.875], [10.063, 3.004, 24.403], [8.211, 10.199, 18.603], [10.318, 7.176, 20.239], [8.532, 6.101, 20.408], [3.063, 4.437, 22.875], [1.305, 9.433, 18.943], [3.07, 8.255, 24.396], [8.99, 5.874, 16.931], [10.07, 0.563, 24.354], [10.135, 3.39, 18.995], [1.47, 4.597, 18.753], [3.064, 3.005, 24.402], [3.069, 9.688, 22.871], [8.322, 0.59, 22.397], [4.817, 5.84, 22.39], [8.183, 7.669, 17.334], [1.314, 1.852, 23.974], [3.071, 0.564, 24.339], [10.056, 3.939, 16.872], [2.408, 3.714, 16.336], [6.559, 10.004, 20.704], [4.761, 0.872, 20.318], [6.566, 4.437, 22.877], [8.313, 3.312, 22.583], [1.313, 7.102, 23.974], [9.947, 9.935, 20.613], [2.983, 1.899, 19.951], [8.314, 5.84, 22.393], [1.351, 5.875, 20.314], [6.594, 5.055, 20.528], [2.831, 7.12, 19.958], [1.312, 0.594, 22.393], [5.176, 7.578, 19.315], [6.573, 9.688, 22.872], [6.606, 8.874, 18.813], [1.796, 6.214, 16.262], [2.861, 5.464, 14.463], [1.967, 7.885, 15.188], [10.379, 3.832, 14.175], [4.818, 2.272, 12.626], [4.92, 7.618, 15.043], [3.696, 3.598, 14.135], [6.376, 2.054, 20.336], [3.736, 1.818, 15.146], [6.984, 7.842, 14.725], [4.916, 7.021, 12.974], [9.947, 9.511, 16.826], [0.245, 6.9, 17.656], [0.429, 2.364, 15.766], [2.154, 2.992, 12.819], [8.106, 5.107, 14.828], [6.436, 3.529, 18.774], [4.366, 9.475, 14.688], [8.316, 9.268, 15.64], [1.12, 9.361, 14.016], [9.552, 9.201, 14.077], [4.765, 2.148, 17.874], [4.732, 0.407, 16.36], [3.091, 9.996, 17.062], [7.454, 2.325, 13.065], [10.221, 6.235, 15.234]]}, "run_times": ["melt and quench of 2 cells with the learned potential PET-MAD, 64 runs (170 atoms): 4,447 to 6,312 s each on 4 vCPUs (AMD EPYC).", "r²SCAN relaxation, 128 runs (170 atoms): 335 to 3,341 s each on 16 vCPUs (AMD EPYC, Intel Xeon).", "HSE06 single point, 4 runs (170 atoms): 583 to 734 s each on 16 vCPUs (AMD EPYC)."]}